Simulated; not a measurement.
{"material": "YInO₃/LaGa₀.₇₅Sc₀.₂₅O₃ on YInO₃(001)", "family": "junctions of perovskite oxides", "design": {"substrate": "YInO3", "face": "001", "first": "YInO3", "second": "LaGa0.75Sc0.25O3"}, "junction": "YInO₃/LaGa₀.₇₅Sc₀.₂₅O₃ on YInO₃(001)", "structure": "perovskite", "substrate": "YInO₃", "face": "(001)", "method": {"program": "dft", "version": "0.2.0 for most permittivities and relaxations of superlattices", "settings": "PAW at 520 eV. Each layer is relaxed in r²SCAN as a strained bulk crystal. Its band edges are those of a dielectric-dependent hybrid, which is PBE0 with its share of exact exchange set once to the inverse of the layer's electronic permittivity in r²SCAN. r²SCAN adds the shifts from a finer k-mesh and from spin–orbit coupling. The potentials at the atoms of an r²SCAN superlattice line up the two layers, whose middles are held while the interfaces relax, and the barriers are the mean of its two interfaces'."}, "check_against_measurements": {"summary": "The barrier for holes was compared with five measured junctions (Schafranek et al., 2011; Treske et al., 2015; Baniecki et al., 2017; Kim et al., 2019; Hoffmann et al., 2026), which are too few for a verdict. Two of the five are photoemission values that their authors think 0.3 and 0.4 eV too small, and two more junctions were left out since laboratories disagree. Its mean error was 0.58 eV in a value, more than the measured values' mean size of 0.34 eV, and 0.43 eV in a change between two junctions, which beats predicting no change (0.73 eV) only through one of the five. Two barriers calculated as 1.1 eV were measured as 0.16 and 0.30 eV, and one calculated as −0.54 eV as 0.15 eV. HSE06, which hadn't been chosen beforehand, did better on the same five, with 0.37 eV in a value and 0.16 eV in a change. The barrier for electrons did worse than predicting no change, with a mean error of 1.2 eV on six junctions, whose values were derived from valence offsets and gaps, or from tunnelling fits that their authors call underestimates (Kim et al., 2017 and 2019; Cho et al., 2021). Alloys and the gaps are unchecked.", "properties": {"barrier for holes": {"bar": "missed, with too few cases, an error in a change of 0.43 eV, against a bar of 0.35 and 0.73 for predicting no change, and an error in a value of 0.58 eV, against a bar of 0.17", "least_change_taken_as_resolved": "0.75 eV"}}, "failed": {"barrier for electrons": "an error in a change of 0.83 eV, against a bar of 0.13 and 0.27 for predicting no change"}}, "warnings": "An alloy is one small ordered cell, the interfaces are undoped, and the atoms don't vibrate. Whether a layer could be grown, or would relax its strain, separate or take another structure, is untested. Each bulk layer keeps a centre of inversion, so a ferroelectric is calculated unpolarised. The superlattice's free planes can polarise. In five junctions with a titanate, barring their moves in the plane changed the r²SCAN line-up by up to 0.05 eV. Relaxed in the DFT code's r²SCAN, eleven alloys' lattice constants lay from 0.1% below to 0.8% above the interpolated ones, so an alloy's strains can be out by that much. Two B cations in equal amounts are in rock-salt order, whose gap may be far from a random alloy's. The layers share an AO plane at one interface and a BO₂ plane at the other, and the barriers are the mean of the two. Those planes leave no charge even where the cations' valences differ, so any electron gas is left out.", "definitions": "The barrier for electrons is the second layer's conduction edge less the first's, and that for holes is the first's valence edge less the second's. Of the four methods, the last is the result, and the only one that the check against measurements speaks of. The substrate only sets the lattice in the plane. Strain is positive under tension, against a lattice that in an alloy is interpolated linearly between calculated ones.", "barriers_from_the_first_layer_into_the_second_eV": {"r²SCAN": {"electrons": 1.232, "holes": 0.206}, "HSE06": {"electrons": 1.398, "holes": 0.261}, "dielectric-dependent hybrid": {"electrons": 1.323, "holes": 0.138}, "that hybrid with spin–orbit coupling": {"electrons": 1.326, "holes": 0.136}}, "calculated_alignment": "straddling (type I)", "layers": [{"material": "YInO₃", "is_an_ordered_model_of_an_alloy": false, "strains_along_the_cell_vectors_in_the_plane_percent": [0.0, 0.0], "principal_strains_in_the_plane_percent": [0.0, 0.0], "strain_along_the_growth_percent": 0.61, "mean_bonds_A": {"In–O": 2.167}, "mean_B_O_B_angles_degrees": {"in the plane": 138.5, "across the plane": 132.1}, "electronic_permittivity_r2scan": 4.23, "share_of_exact_exchange": 0.236, "orbitals_of_the_edges_r2scan": {"valence": {"O 2p": 0.943, "In 4d": 0.054}, "conduction": {"O 2s": 0.267, "O 2p": 0.134, "In 5s": 0.339, "Y 4s": 0.01, "Y 5s": 0.247}}, "gap_eV": {"r²SCAN": 3.358, "HSE06": 4.203, "dielectric-dependent hybrid": 4.798, "that hybrid with spin–orbit coupling": 4.797}, "structure_before_relaxing_A": {"symbols": ["O", "O", "O", "O", "O", "O", "O", "O", "O", "O", "O", "O", "In", "In", "In", "In", "Y", "Y", "Y", "Y"], "cell": [[5.676, 0.0, 0.0], [0.0, 5.676, 0.0], [0.0, 0.0, 8.027]], "positions": [[1.2771, 1.5609, -0.200677], [4.1151, 1.2771, 0.200677], [1.5609, 4.3989, -0.200677], [4.3989, 4.1151, 0.200677], [0.283797, 0.0, 2.00675], [2.554203, 2.838, 2.00675], [1.2771, 1.5609, 4.214177], [4.1151, 1.2771, 3.812823], [1.5609, 4.3989, 4.214177], [4.3989, 4.1151, 3.812823], [-0.283797, 0.0, 6.02025], [3.121797, 2.838, 6.02025], [0.0, 0.0, 0.0], [2.838, 2.838, 0.0], [0.0, 0.0, 4.0135], [2.838, 2.838, 4.0135], [2.838, 0.0, 2.00675], [0.0, 2.838, 2.00675], [2.838, 0.0, 6.02025], [0.0, 2.838, 6.02025]]}, "structure_after_relaxing_A": {"symbols": ["O", "O", "O", "O", "O", "O", "O", "O", "O", "O", "O", "O", "In", "In", "In", "In", "Y", "Y", "Y", "Y"], "cell": [[5.676, 0.0, 0.0], [0.0, 5.676, 0.0], [0.0, 0.0, 8.076173]], "positions": [[1.080197, 1.755893, 7.485109], [3.918197, 1.082107, 0.591064], [1.757803, 4.593893, 7.485109], [4.595803, 3.920107, 0.591064], [0.806085, 0.391867, 2.019043], [2.031915, 3.229867, 2.019043], [1.080197, 1.755893, 4.629151], [3.918197, 1.082107, 3.447022], [1.757803, 4.593893, 4.629151], [4.595803, 3.920107, 3.447022], [4.869915, -0.391867, 6.05713], [3.644085, 2.446133, 6.05713], [0.0, -0.0, 0.0], [2.838, 2.838, 0.0], [-0.0, -0.0, 4.038087], [2.838, 2.838, 4.038087], [2.939238, -0.329197, 2.019043], [-0.101238, 2.508803, 2.019043], [2.736762, 0.329197, 6.05713], [0.101238, 3.167197, 6.05713]]}}, {"material": "LaGa₀.₇₅Sc₀.₂₅O₃", "is_an_ordered_model_of_an_alloy": true, "strains_along_the_cell_vectors_in_the_plane_percent": [1.99, 1.99], "principal_strains_in_the_plane_percent": [1.99, 1.99], "strain_along_the_growth_percent": -1.58, "mean_bonds_A": {"Ga–O": 2.011, "Sc–O": 2.087}, "mean_B_O_B_angles_degrees": {"in the plane": 156.6, "across the plane": 153.1}, "electronic_permittivity_r2scan": 4.64, "share_of_exact_exchange": 0.216, "orbitals_of_the_edges_r2scan": {"valence": {"O 2p": 0.959, "Ga 3d": 0.006, "La 5p": 0.022, "La 5d": 0.008}, "conduction": {"O 2s": 0.17, "O 2p": 0.098, "Ga 4s": 0.289, "Sc 4s": 0.014, "Sc 3d": 0.047, "La 5s": 0.01, "La 6s": 0.079, "La 5d": 0.134, "La 4f": 0.156}}, "gap_eV": {"r²SCAN": 4.796, "HSE06": 5.863, "dielectric-dependent hybrid": 6.259, "that hybrid with spin–orbit coupling": 6.259}, "structure_before_relaxing_A": {"symbols": ["O", "O", "O", "O", "O", "O", "O", "O", "O", "O", "O", "O", "Ga", "Ga", "Ga", "Sc", "La", "La", "La", "La"], "cell": [[5.676, 0.0, 0.0], [0.0, 5.676, 0.0], [0.0, 0.0, 7.777292]], "positions": [[1.2771, 1.5609, -0.194435], [4.1151, 1.2771, 0.194435], [1.5609, 4.3989, -0.194435], [4.3989, 4.1151, 0.194435], [0.283796, 0.0, 1.944323], [2.554204, 2.838, 1.944323], [1.2771, 1.5609, 4.083081], [4.1151, 1.2771, 3.694211], [1.5609, 4.3989, 4.083081], [4.3989, 4.1151, 3.694211], [-0.283796, 0.0, 5.832969], [3.121796, 2.838, 5.832969], [0.0, 0.0, 0.0], [2.838, 2.838, 0.0], [0.0, 0.0, 3.888646], [2.838, 2.838, 3.888646], [2.838, 0.0, 1.944323], [0.0, 2.838, 1.944323], [2.838, 0.0, 5.832969], [0.0, 2.838, 5.832969]]}, "structure_after_relaxing_A": {"symbols": ["O", "O", "O", "O", "O", "O", "O", "O", "O", "O", "O", "O", "Ga", "Ga", "Ga", "Sc", "La", "La", "La", "La"], "cell": [[5.676, 0.0, 0.0], [0.0, 5.676, 0.0], [-0.002935, -0.021362, 7.745786]], "positions": [[1.255049, 1.555743, 7.417214], [4.108746, 1.250688, 0.332969], [1.564319, 4.403951, 7.412816], [4.418016, 4.098895, 0.328572], [0.463796, 0.100727, 1.914872], [2.398293, 2.928191, 1.863976], [1.175068, 1.585405, 4.187258], [4.092617, 1.16927, 3.553376], [1.580448, 4.485368, 4.19241], [4.497996, 4.069233, 3.558528], [5.209269, -0.122088, 5.830914], [3.274772, 2.726448, 5.88181], [0.0, 0.0, -0.0], [2.838, 2.838, -0.0], [-0.001468, -0.010681, 3.872893], [2.836532, 2.827319, 3.872893], [2.880391, -0.176454, 1.902393], [-0.029729, 2.635532, 1.907946], [2.792674, 0.155092, 5.843392], [0.026794, 3.019107, 5.83784]]}}], "superlattice": {"thicknesses_A": {"LaGa₀.₇₅Sc₀.₂₅O₃": 21.3, "YInO₃": 26.2}, "atoms_held": [1, 3, 6, 8, 11, 14, 17, 20, 23, 26, 29, 31, 34, 36, 39, 42, 45, 48, 51, 53, 56, 59, 63, 66, 70, 73, 76, 79, 82, 85, 89, 92, 95, 98, 102, 105, 108, 111, 115, 118], "structure_before_relaxing_A": {"symbols": ["O", "O", "O", "O", "O", "O", "O", "O", "O", "O", "O", "O", "O", "O", "O", "O", "O", "O", "O", "O", "O", "O", "O", "O", "O", "O", "O", "O", "O", "O", "O", "O", "O", "Ga", "Ga", "Ga", "Ga", "Ga", "Ga", "Ga", "Ga", "Sc", "Sc", "Sc", "La", "La", "La", "La", "La", "La", "La", "La", "La", "La", "La", "O", "O", "O", "O", "O", "O", "O", "O", "O", "O", "O", "O", "O", "O", "O", "O", "O", "O", "O", "O", "O", "O", "O", "O", "O", "O", "O", "O", "O", "O", "O", "O", "O", "O", "O", "O", "O", "O", "O", "In", "In", "In", "In", "In", "In", "In", "In", "In", "In", "In", "In", "In", "Y", "Y", "Y", "Y", "Y", "Y", "Y", "Y", "Y", "Y", "Y", "Y", "Y"], "cell": [[5.676, 0.0, 0.0], [0.0, 5.676, 0.0], [-0.008071, -0.058746, 47.548474]], "positions": [[1.249913, 1.518359, 47.219902], [1.255049, 1.555743, 7.417214], [1.252114, 1.534381, 15.163], [4.105811, 1.229326, 8.078755], [4.102876, 1.207964, 15.824541], [1.559183, 4.366567, 47.215504], [1.564319, 4.403951, 7.412816], [1.561384, 4.382589, 15.158602], [4.415081, 4.077533, 8.074358], [4.412146, 4.056171, 15.820144], [0.463796, 0.100727, 1.914872], [0.460861, 0.079365, 9.660658], [0.457926, 0.058003, 17.406444], [2.398293, 2.928191, 1.863976], [2.395358, 2.906829, 9.609762], [2.392423, 2.885467, 17.355548], [1.175068, 1.585405, 4.187258], [1.172133, 1.564043, 11.933044], [1.169198, 1.542681, 19.67883], [4.092617, 1.16927, 3.553376], [4.089682, 1.147908, 11.299162], [4.086747, 1.126546, 19.044948], [1.580448, 4.485368, 4.19241], [1.577513, 4.464006, 11.938196], [1.574578, 4.442644, 19.683982], [4.497996, 4.069233, 3.558528], [4.495061, 4.047871, 11.304314], [4.492126, 4.026509, 19.0501], [5.209269, 5.553912, 5.830914], [5.206334, 5.53255, 13.5767], [3.274772, 2.726448, 5.88181], [3.271837, 2.705086, 13.627596], [3.268902, 2.683724, 21.373382], [0.0, -0.0, 0.0], [5.673065, 5.654638, 7.745786], [5.67013, 5.633276, 15.491572], [2.835065, 2.816638, 7.745786], [2.83213, 2.795276, 15.491572], [5.674532, 5.665319, 3.872893], [5.671597, 5.643957, 11.618679], [5.668662, 5.622595, 19.364465], [2.836532, 2.827319, 3.872893], [2.833597, 2.805957, 11.618679], [2.830662, 2.784595, 19.364465], [2.880391, 5.499546, 1.902393], [2.877456, 5.478184, 9.648179], [2.874521, 5.456822, 17.393965], [5.646271, 2.635532, 1.907946], [5.643336, 2.61417, 9.653732], [5.640401, 2.592808, 17.399518], [2.792674, 0.155092, 5.843392], [2.789739, 0.13373, 13.589178], [0.026794, 3.019107, 5.83784], [0.023859, 2.997745, 13.583626], [0.020924, 2.976383, 21.329412], [1.072126, 1.697148, 22.728891], [1.072126, 1.697148, 30.805064], [1.072126, 1.697148, 38.881237], [3.910126, 1.023362, 23.911019], [3.910126, 1.023362, 31.987192], [3.910126, 1.023362, 40.063365], [3.918197, 1.082107, 0.591064], [1.749732, 4.535148, 22.728891], [1.749732, 4.535148, 30.805064], [1.749732, 4.535148, 38.881237], [4.587732, 3.861361, 23.911019], [4.587732, 3.861361, 31.987192], [4.587732, 3.861361, 40.063365], [4.595803, 3.920107, 0.591064], [0.798014, 0.333122, 25.338998], [0.798014, 0.333122, 33.415171], [0.798014, 0.333122, 41.491344], [2.023844, 3.171121, 25.338998], [2.023844, 3.171122, 33.415171], [2.023844, 3.171121, 41.491344], [1.072126, 1.697148, 27.949106], [1.072126, 1.697148, 36.025279], [1.072126, 1.697148, 44.101452], [3.910126, 1.023361, 26.766977], [3.910126, 1.023362, 34.84315], [3.910126, 1.023362, 42.919323], [1.749732, 4.535148, 27.949106], [1.749732, 4.535148, 36.025279], [1.749732, 4.535148, 44.101452], [4.587732, 3.861361, 26.766977], [4.587732, 3.861361, 34.84315], [4.587732, 3.861361, 42.919323], [4.861844, 5.225388, 21.300912], [4.861844, 5.225388, 29.377085], [4.861844, 5.225388, 37.453258], [4.861844, 5.225388, 45.529431], [3.636014, 2.387388, 29.377085], [3.636014, 2.387388, 37.453258], [3.636014, 2.387388, 45.529431], [5.667929, 5.617255, 23.319955], [5.667929, 5.617255, 31.396128], [5.667929, 5.617255, 39.472301], [2.829929, 2.779254, 23.319955], [2.829929, 2.779254, 31.396128], [2.829929, 2.779254, 39.472301], [2.838, 2.838, -0.0], [5.667929, 5.617255, 27.358042], [5.667929, 5.617255, 35.434215], [5.667929, 5.617255, 43.510388], [2.829929, 2.779254, 27.358042], [2.829929, 2.779254, 35.434215], [2.829929, 2.779254, 43.510388], [2.931167, 5.288058, 25.338998], [2.931167, 5.288058, 33.415171], [2.931167, 5.288058, 41.491344], [5.566691, 2.450057, 25.338998], [5.566691, 2.450057, 33.415171], [5.566691, 2.450058, 41.491344], [2.728691, 0.270452, 21.300912], [2.728691, 0.270452, 29.377085], [2.728691, 0.270452, 37.453258], [2.728691, 0.270452, 45.529431], [0.093167, 3.108451, 29.377085], [0.093167, 3.108451, 37.453258], [0.093167, 3.108451, 45.529431]]}, "structure_after_relaxing_A": {"symbols": ["O", "O", "O", "O", "O", "O", "O", "O", "O", "O", "O", "O", "O", "O", "O", "O", "O", "O", "O", "O", "O", "O", "O", "O", "O", "O", "O", "O", "O", "O", "O", "O", "O", "Ga", "Ga", "Ga", "Ga", "Ga", "Ga", "Ga", "Ga", "Sc", "Sc", "Sc", "La", "La", "La", "La", "La", "La", "La", "La", "La", "La", "La", "O", "O", "O", "O", "O", "O", "O", "O", "O", "O", "O", "O", "O", "O", "O", "O", "O", "O", "O", "O", "O", "O", "O", "O", "O", "O", "O", "O", "O", "O", "O", "O", "O", "O", "O", "O", "O", "O", "O", "In", "In", "In", "In", "In", "In", "In", "In", "In", "In", "In", "In", "In", "Y", "Y", "Y", "Y", "Y", "Y", "Y", "Y", "Y", "Y", "Y", "Y", "Y"], "cell": [[5.676, 0.0, 0.0], [0.0, 5.676, 0.0], [-0.008071, -0.058746, 47.548474]], "positions": [[1.046542, 1.58379, 47.017105], [1.255049, 1.555743, 7.417214], [1.25872, 1.524929, 15.164601], [4.105811, 1.229326, 8.078755], [4.104859, 1.20791, 15.81044], [1.620205, 4.540087, 46.999142], [1.564319, 4.403951, 7.412816], [1.553309, 4.372605, 15.15059], [4.415081, 4.077533, 8.074358], [4.409451, 4.054707, 15.803825], [0.496958, 0.116774, 1.868538], [0.460861, 0.079365, 9.660658], [0.463319, 0.050526, 17.408479], [2.350905, 2.963458, 1.891531], [2.395358, 2.906829, 9.609762], [2.387106, 2.898093, 17.358123], [1.190154, 1.555888, 4.19565], [1.172133, 1.564043, 11.933044], [1.185236, 1.538562, 19.697301], [4.099067, 1.154253, 3.544948], [4.089682, 1.147908, 11.299162], [4.069414, 1.110392, 18.978122], [1.574241, 4.465949, 4.214006], [1.577513, 4.464006, 11.938196], [1.642963, 4.511214, 19.757398], [4.502049, 4.055074, 3.553357], [4.495061, 4.047871, 11.304314], [4.540021, 3.989642, 18.994682], [5.206078, 5.547153, 5.830426], [5.206334, 5.53255, 13.5767], [3.278029, 2.721882, 5.885098], [3.271837, 2.705086, 13.627596], [3.417111, 2.471945, 21.316176], [-0.057058, -0.004837, -0.117614], [5.673065, 5.654638, 7.745786], [5.66822, 5.622279, 15.489328], [2.835065, 2.816638, 7.745786], [2.8321, 2.79623, 15.490463], [5.681282, 5.642418, 3.864856], [5.671597, 5.643957, 11.618679], [5.635442, 5.632972, 19.368905], [2.839242, 2.812233, 3.882739], [2.833597, 2.805957, 11.618679], [2.863529, 2.809808, 19.362926], [2.870071, 5.457112, 1.927464], [2.877456, 5.478184, 9.648179], [2.867807, 5.46009, 17.381505], [5.65477, 2.560939, 1.914619], [5.643336, 2.61417, 9.653732], [5.642386, 2.572436, 17.366088], [2.794465, 0.147461, 5.851347], [2.789739, 0.13373, 13.589178], [0.030813, 3.0149, 5.839521], [0.023859, 2.997745, 13.583626], [0.03692, 3.048196, 21.272677], [1.184555, 1.627476, 22.737802], [1.072126, 1.697148, 30.805064], [1.074986, 1.695758, 38.873646], [4.029423, 1.089249, 23.989551], [3.910126, 1.023362, 31.987192], [3.91417, 1.035794, 40.054216], [4.006061, 1.042131, 0.307495], [1.881032, 4.605322, 22.794448], [1.749732, 4.535148, 30.805064], [1.743414, 4.536054, 38.875669], [4.669406, 3.84499, 23.84687], [4.587732, 3.861361, 31.987192], [4.574513, 3.875079, 40.063855], [4.653652, 3.976417, 0.297497], [0.8244, 0.345706, 25.379027], [0.798014, 0.333122, 33.415171], [0.810703, 0.353372, 41.498247], [2.02203, 3.192701, 25.351267], [2.023844, 3.171122, 33.415171], [2.000045, 3.189706, 41.481376], [1.034143, 1.72557, 27.937405], [1.072126, 1.697148, 36.025279], [1.073969, 1.707876, 44.14895], [3.875066, 1.024165, 26.81075], [3.910126, 1.023362, 34.84315], [3.933042, 1.058537, 42.883409], [1.708171, 4.526718, 27.988063], [1.749732, 4.535148, 36.025279], [1.746631, 4.538505, 44.137517], [4.536525, 3.905196, 26.718991], [4.587732, 3.861361, 34.84315], [4.561783, 3.903015, 42.905992], [4.973626, 5.452204, 21.274059], [4.848517, 5.225947, 29.383311], [4.861844, 5.225388, 37.453258], [4.910231, 5.284911, 45.551973], [3.628498, 2.398541, 29.378115], [3.636014, 2.387388, 37.453258], [3.608816, 2.409613, 45.447946], [5.736975, 5.615393, 23.349381], [5.667929, 5.617255, 31.396128], [5.673155, 5.622881, 39.476682], [2.839003, 2.778644, 23.378364], [2.829929, 2.779254, 31.396128], [2.82179, 2.784926, 39.467968], [2.874226, 2.860097, -0.155031], [5.653801, 5.624165, 27.370277], [5.667929, 5.617255, 35.434215], [5.677081, 5.636168, 43.520108], [2.813089, 2.798623, 27.36935], [2.829929, 2.779254, 35.434215], [2.79864, 2.785323, 43.472327], [2.949647, 5.314382, 25.317246], [2.931167, 5.288058, 33.415171], [2.948016, 5.299392, 41.485255], [5.560489, 2.450144, 25.37169], [5.566691, 2.450057, 33.415171], [5.536906, 2.459549, 41.496112], [2.72981, 0.268001, 21.2217], [2.726742, 0.276454, 29.371476], [2.728691, 0.270452, 37.453258], [2.718596, 0.266913, 45.564615], [0.095301, 3.118099, 29.398791], [0.093167, 3.108451, 37.453258], [0.075675, 3.130043, 45.587328]]}}, "run_times": ["r²SCAN relaxation of a strained layer in the DFT code, 4 runs (20 atoms): 45 to 92 s each on 16 vCPUs (AMD EPYC).", "r²SCAN bands and permittivity of a strained layer in the DFT code, 2 runs (20 atoms): 64 to 127 s each on 16 vCPUs (AMD EPYC).", "r²SCAN, HSE06, dielectric-dependent hybrid and spin–orbit levels of a strained layer in the DFT code, 2 runs (20 atoms): 160 to 245 s each on 16 vCPUs (AMD EPYC, Intel Xeon).", "r²SCAN relaxation of the superlattice (120 atoms): 274 s on 16 vCPUs (AMD EPYC)."]}